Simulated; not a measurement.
{"title": "A matched pair for the selective deposition of HfO₂: HfCl₄, with phenol as the inhibitor, on W(110) and on SiO₂", "precursor": "HfCl₄ [hafnium tetrachloride]", "inhibitor": "phenol", "series": ["Selective deposition: HfCl₄ [hafnium tetrachloride], after each inhibitor, on two surfaces. The first is bare W(110), and the second is amorphous SiO₂ with 4.1 OH per nm²"], "method": "Plane-wave PAW DFT, on periodic slabs. Learned potentials quenched any glass and proposed the poses and paths, and r²SCAN+rVV10 refined the lowest, so it gives the structures, bond lengths and charges. The other functionals' energies are single points on those structures, with hybrids only where the slab has a gap. A lower pose or path may exist, and only a few sorts of first reaction were searched. On a layer those were up to three sorts at what is left of the surface, and one attack on the inhibitor.", "known_errors": "Such calculations failed our test of whether they predict a measured selectivity. A kinetic rule, which we fixed beforehand, turned their energies into a call of growth on one surface, on the other, or with no selectivity. It was right for 22 of 50 published cases (44%), where always saying “no selectivity” is right for 25. Of the 25 selective cases it got 6 and had 3 backwards, and it called 9 of the other 25 selective. Where all the functionals agreed it was right for 19 of 38. On 24 further cases it got 11, as does that same guess. This tests the slabs, the energies and that rule together, and says nothing of any one energy's accuracy. The simpler comparisons of rates that are given here weren't tested themselves, and neither they nor the methods' agreement should be read as a forecast of whether or where a film grows. Each surface is one small, ideal patch, which is taken to stay as it is. A rate is that of the most reactive site that was found, however scarce, so a face with few such sites can seem as reactive as one with many. Steps, grain boundaries, dirt, later reactions, the precursor's decomposition in the gas and the growth of nuclei are left out, so a ratio of first steps' rates isn't a film's selectivity. This method's transition states missed our check against measurements: r²SCAN+rVV10 put 18 of 19, mostly of small molecules on silicon and metals, lower against the gas than experiments do, and was off by 0.38 eV on average (76% of their mean size, or 3.7 decades in a rate at 250 °C), and rev-vdW-DF2 by 0.30 eV (59%). A second check judged r²SCAN+rVV10's mean errors by pass marks that we fixed beforehand. Its measurements are mostly of small molecules, and its desorptions mostly of weakly bound ones, near 200 K. The 55 free-energy barriers to desorption from metals were 22% off, mostly too high, which passes, but is no better than guessing one value for all (rev-vdW-DF2 was 30% off, mostly too low, and misses). Without Au and Ag r²SCAN+rVV10's error is 32%, which would miss. The 31 on bare oxides and graphite were 18% off, which passes (rev-vdW-DF2 was 29% off, and misses). The 20 prefactors of desorption were 1.5 decades off, mostly too high, which only just passes, but is no better than guessing one value for all. The 16 free-energy barriers to a first reaction on metals were 26% off, mostly too low, which misses (rev-vdW-DF2 was 26% off, mostly too low, and misses). The 14 free-energy barriers to a layer's decomposition on metals were 51% off, mostly too high, which misses, and is no better than guessing one value for all (rev-vdW-DF2 was 50% off, and misses). The worst was four times too high, in a perfect layer that left its fragments no free site, and 3 more layers gave no value. The 10 chances that a precursor reacts at a collision were 4.2 decades off, too high in 8, which misses, and is no better than guessing one value for all (rev-vdW-DF2 was 4.0 decades off, too high in 8, and misses). About half of those references are our estimates from the dose that saturates a face, whereas the calculation is for its best site. The 12 chances that H₂ or CH₄ reacts at a collision with a metal were 1.6 decades off, too high in 12, which passes (rev-vdW-DF2 was 1.0 decades off, too high in 10, and passes). The 43 full layers' densities were 27% off, which misses. On metals the outcome was right for 42 of 43 molecules that react on heating, and 18 of 27 that leave whole, which misses. Another 5 of its slowest cases hadn't ended. No rate was checked for a precursor of Mo, Ru or Hf, on a native oxide, or for any precursor on a layer. The SiO₂ slab isn't in its lowest form. The values here count from the slab as it was prepared, unless they say otherwise.", "definitions": "Energies are electronic ones, in eV, with no zero-point term. A binding energy, a top and a reaction energy count from the surface and the molecule apart, and are negative where they lie lower. A reaction's top is its highest saddle, or what stands in for one, and its products may lie higher still. Its barrier is that top above the whole molecule's bound state, as it's given. No barrier was searched between that state and the gas or a path's start, so the desorption barrier is taken as the binding's size. A reaction's values are those of the site where its path was followed, and its product may lie lower at another. A table of the fastest reaction's rates takes each method's own fastest at each temperature. But on a layer each reaction's way in from the gas was followed too, and gives the top where it's the harder step. A star marks what is bound to the surface, and ·H a molecule or ligand that has taken up a hydrogen.", "rates": {"about": "Rates are by transition-state theory, from each named method's energies on r²SCAN+rVV10's structures, with a value for each temperature. The spread is the range of the methods' logarithms. rev-vdW-DF2 and optB88-vdW are close kin, so their agreement shows little. Gases are ideal, with their translation, rigid rotation, symmetry number and spin. Calculated vibrations are r²SCAN+rVV10's harmonic ones, of the whole molecule and of the surface's light atoms that it engages. A small imaginary one counts as real, and any under 50 cm⁻¹ is raised to that. Vibrations from the clean face are r²SCAN+rVV10's harmonic ones for the same sort of state without the inhibitor, so they leave out any entropy that crowding takes. Estimated vibrations come from a rule of ours, which turns a gas's rigid motions into soft vibrations and is fitted to calculated ones, so their prefactors are only typical ones. On 919 calculated states, most of them outside that fit, it misses the free energy's thermal part by 12% on average (about 13-fold in a rate at 280 °C), and by far more with bulky ligands, so it's shifted to match a like calculated state where there is one. Every site is taken to cover 0.2 nm², to match the calculated one, to ignore its neighbours and to trap each molecule that strikes it while it's empty. Desorption follows from that by detailed balance. “At once” marks a constant over kT/h, about 10¹³ s⁻¹, where this theory fails and no spread is given. A reaction's rate is how fast an unreacted site is converted for good, if that were its only reaction. A product can fall back until its by-product leaves, or until a further step uses it up, which is assumed to take a second. Only the time that a site spends unreacted is counted, so a rate can exceed that step's. A reaction with no barrier, whose product lies below the bound molecule, is taken straight from the gas, with no wait as that molecule, so its rate is an upper limit. An H atom that splits off an arriving molecule on a metal is assumed not to return. The rate includes the wait for a molecule, so it can't exceed the collisions, and methods that all reach that limit may still differ on the barrier. Tunnelling, other conformers and a weakly bound molecule's free gliding are left out, so the spread isn't the whole error. These are single steps on an ideal face, and not rates of growth.", "celsius": [150, 250, 350], "pressures_Pa": {"precursor": 10, "inhibitor": 100}}, "surfaces": {"W(110)": {"is": "bare W(110)", "work_function_eV": {"r²SCAN+rVV10": 4.99}}, "SiO₂": {"is": "amorphous SiO₂ with 4.1 OH per nm²", "note": "This is one patch of 1.5 nm² of one glass, whose sites differ from each other and from other patches'. It has strained small rings, and hollows about 5 Å deep.", "slab's_band_edges_from_the_vacuum_eV": {"r²SCAN+rVV10": {"highest_filled": -8.15, "lowest_empty": -1.93}, "HSE06-D3(BJ)": {"highest_filled": -9.09, "lowest_empty": -1.75}}}}, "precursor_on_the_clean_surfaces": {"W(110)": {"cell": "1.13 nm², 64 atoms before the gas, 3×3 k-points and 510 eV", "whole_molecule": {"held_by": "4 bonds between its Hf and the face's W and 3 bonds between its Cl and the face's W", "shortest_distances_Å": {"its Hf to the face's W": 2.76, "its Cl to the face's W": 2.51}, "its_most_stretched_bond": "Hf–Cl, by 10%", "bader_charge_of_the_bound_molecule_e": -0.65, "binding_energy_eV": {"r²SCAN+rVV10": -3.09, "rev-vdW-DF2": -2.74, "optB88-vdW": -2.7, "spread": "0.39 eV (13%)"}, "vibrations": "calculated", "desorption": {"log10_prefactor_per_second_at_250_C": 17.4, "log10_rate_constant_per_second": {"r²SCAN+rVV10": [-18.1, -11.3, -6.7], "rev-vdW-DF2": [-14.0, -8.0, -3.9], "optB88-vdW": [-13.5, -7.6, -3.6], "spread": [4.6, 3.7, 3.1]}}}, "fastest_reaction_by_r²SCAN+rVV10_at_250_C": {"equation": "HfCl₄ → HfCl₃* + Cl*", "doubts": ["Some of these results are doubtful; see the notes after them."], "sort": "scission of its Hf–Cl bond", "lengths_at_its_top_Å": {"Hf–Cl, parting": 3.27}, "bader_charge_of_the_gas's_atoms_at_its_end_e": -1.16, "reaction_energy_eV": {"rev-vdW-DF2": -2.66, "optB88-vdW": -2.48}, "vibrations": "calculated", "log10_prefactor_per_second_at_250_C": 12.2, "notes_on_the_results": {"doubts": ["By r²SCAN+rVV10 at 250 °C its product mostly falls back, so its rate rests on the assumed further step, and would be higher if that is quicker, as when its parts move apart on the metal or one of them desorbs."]}}}, "SiO₂": {"whole_molecule": {"held_by": "2 bonds between its Hf and the face's O and 2 hydrogen bonds between its Cl and the face's H", "shortest_distances_Å": {"its Hf to the face's O": 2.32, "its Cl to the face's H": 2.36}, "its_most_stretched_bond": "Hf–Cl, by 6%", "bader_charge_of_the_bound_molecule_e": -0.04, "binding_energy_eV": {"r²SCAN+rVV10": -1.32, "rev-vdW-DF2": -1.03, "optB88-vdW": -1.28, "HSE06-D3(BJ)": -1.36, "ωB97M-V": -1.44, "spread": "0.41 eV (31%)"}, "vibrations": "calculated", "desorption": {"log10_prefactor_per_second_at_250_C": 17.4, "log10_rate_constant_per_second": {"r²SCAN+rVV10": [3.0, 5.7, 7.6], "rev-vdW-DF2": [6.4, 8.5, 9.9], "optB88-vdW": [3.5, 6.2, 8.0], "HSE06-D3(BJ)": [2.5, 5.4, 7.3], "ωB97M-V": [1.6, 4.6, 6.7], "spread": [4.8, 3.9, 3.2]}}}, "fastest_reaction_by_r²SCAN+rVV10_at_250_C": {"equation": "O–H* + HfCl₄ → O–HfCl₃* + HCl", "sort": "exchange of its Cl with the face's O–H", "lengths_at_its_top_Å": {"O–H, parting": 1.39, "H–Cl, forming": 1.43, "Hf–O, forming": 2.1}, "reaction_energy_with_the_by_product_in_the_gas_eV": {"r²SCAN+rVV10": -0.56, "rev-vdW-DF2": -0.43, "optB88-vdW": -0.59, "HSE06-D3(BJ)": -0.66, "ωB97M-V": -0.67, "spread": "0.24 eV (43%)"}, "desorption_barrier_of_the_by_product_eV": {"r²SCAN+rVV10": 0.5, "rev-vdW-DF2": 0.4, "optB88-vdW": 0.49, "HSE06-D3(BJ)": 0.43, "ωB97M-V": 0.49, "spread": "0.10 eV (20%)"}, "vibrations": "calculated", "log10_prefactor_per_second_at_250_C": 12.5}}}, "inhibitor_on_the_clean_surfaces": {"W(110)": {"cell": "1.13 nm², 64 atoms before the gas, 3×3 k-points and 540 eV", "whole_molecule": {"held_by": "9 bonds between its C and the face's W and 1 bond between its O and the face's W", "shortest_distances_Å": {"its C to the face's W": 2.18, "its O to the face's W": 2.35}, "its_most_stretched_bond": "C–C, by 6%", "bader_charge_of_the_bound_molecule_e": -1.19, "binding_energy_eV": {"r²SCAN+rVV10": -3.15, "rev-vdW-DF2": -2.67, "optB88-vdW": -2.39, "spread": "0.76 eV (24%)"}, "vibrations": "calculated", "desorption": {"log10_prefactor_per_second_at_250_C": 19.0, "log10_rate_constant_per_second": {"r²SCAN+rVV10": [-19.0, -11.7, -6.8], "rev-vdW-DF2": [-13.3, -7.1, -3.0], "optB88-vdW": [-10.0, -4.4, -0.7], "spread": [9.0, 7.3, 6.1]}}}, "fastest_reaction_by_r²SCAN+rVV10_at_250_C": {"equation": "phenol → OPh* + H*, by O–H scission", "sort": "scission of its O–H bond", "lengths_at_its_top_Å": {"O–H, parting": 1.22}, "bader_charge_of_the_gas's_atoms_at_its_end_e": -1.88, "vibrations": "calculated", "log10_prefactor_per_second_at_250_C": 13.0}, "other_reactions": [{"equation": "phenol → C₆H₅O* + H*, by C–H scission"}]}, "SiO₂": {"whole_molecule": {"held_by": "1 hydrogen bond between its H and the face's O and 1 hydrogen bond between its O and the face's H", "shortest_distances_Å": {"its H to the face's O": 1.74, "its O to the face's H": 1.79}, "bader_charge_of_the_bound_molecule_e": 0.03, "binding_energy_eV": {"r²SCAN+rVV10": -1.14, "rev-vdW-DF2": -1.07, "optB88-vdW": -1.32, "HSE06-D3(BJ)": -1.23, "ωB97M-V": -1.16, "spread": "0.25 eV (22%)"}, "vibrations": "calculated", "desorption": {"log10_prefactor_per_second_at_250_C": 18.1, "log10_rate_constant_per_second": {"r²SCAN+rVV10": [5.8, 8.2, 9.8], "rev-vdW-DF2": [6.6, 8.8, 10.3], "optB88-vdW": [3.7, 6.5, 8.3], "HSE06-D3(BJ)": [4.7, 7.2, 9.0], "ωB97M-V": [5.5, 8.0, 9.6], "spread": [2.9, 2.3, 2.0]}}}, "fastest_reaction_by_r²SCAN+rVV10_at_250_C": {"equation": "OH* + phenol → OPh* + H₂O", "sort": "condensation of its O–H with the face's O–H group", "lengths_at_its_top_Å": {"O–H, parting": 1.28, "Si–O, parting": 1.74, "H–O, forming": 1.14, "Si–O, forming": 1.93}, "desorption_barrier_of_the_by_product_eV": {"r²SCAN+rVV10": 0.59, "rev-vdW-DF2": 0.53, "optB88-vdW": 0.58, "HSE06-D3(BJ)": 0.55, "ωB97M-V": 0.56, "spread": "0.06 eV (10%)"}, "vibrations": "calculated", "log10_prefactor_per_second_at_250_C": 13.2}, "other_reactions": [{"equation": "phenol → OPh* + H*, by O–H scission, opening one of the face's Si–O bonds", "notes_on_the_results": {"doubts": ["A path with a saddle 0.32 eV lower was passed over, for its poorer product or its other stages."]}}]}}, "inhibitor_layers": {"W(110)": {"form": "a layer of C₆H₅O from phenol, held by O–W and C–W bonds (phenol → C₆H₅O* + ½ H₂)", "molecules_in_the_cell": 4, "molecules_per_nm2": 2.7, "height_Å": 3.5, "bonds_to_the_face": {"O–W": {"for_each_molecule": 1.2, "mean_Å": 2.1}, "C–W": {"for_each_molecule": 6.8, "mean_Å": 2.42}}, "share_of_the_face_hidden_from_above": 0.88, "widest_opening_from_above_Å": 2.3, "widest_opening_with_one_missing_Å": 3.4, "energy_of_adding_the_first_eV": {"r²SCAN+rVV10": -3.42, "rev-vdW-DF2": -3.08, "optB88-vdW": -2.92, "spread": "0.50 eV (15%)"}}, "SiO₂": {"form": "a layer of C₆H₅O from phenol, held by O–Si bonds, in place of some of the face's OH (phenol + OH* → C₆H₅O* + H₂O)", "molecules_in_the_cell": 6, "molecules_per_nm2": 4.1, "height_Å": 3.8, "bonds_to_the_face": {"O–Si": {"for_each_molecule": 1.0, "mean_Å": 1.62}}, "share_of_the_face_hidden_from_above": 0.88, "widest_opening_from_above_Å": 2.5, "widest_opening_with_one_missing_Å": 3.1, "energy_of_adding_the_first_eV": {"r²SCAN+rVV10": -0.29, "rev-vdW-DF2": -0.28, "optB88-vdW": -0.41, "HSE06-D3(BJ)": -0.39, "ωB97M-V": -0.36, "spread": "0.13 eV (45%)"}, "notes_on_the_results": {"doubts": ["By r²SCAN+rVV10 this form wouldn't be taken up in 100 s at 100 Pa and then stay for a second, between 100 and 300 °C, so the layer may not form."]}}}, "precursor_on_a_full_layer": {"W(110)": {"cell": "1.48 nm², with 132 atoms in the slab and its layer, 2×2 k-points and a cutoff of 540 eV", "whole_molecule": {"held_by": "bonding of its Hf to an inhibitor's O", "shortest_distances_Å": {"its Hf to an inhibitor's O": 2.13}, "height_of_its_Hf_above_the_undisturbed_layer's_highest_heavy_atom_Å": 0.6, "bader_charge_of_the_bound_molecule_e": -0.11, "binding_energy_eV": {"r²SCAN+rVV10": -0.82, "rev-vdW-DF2": -0.65, "optB88-vdW": -0.92, "spread": "0.27 eV (33%)"}, "vibrations": "estimated", "desorption": {"log10_prefactor_per_second_at_250_C": 17.8, "log10_rate_constant_per_second": {"r²SCAN+rVV10": [9.2, 10.9, 12.0], "rev-vdW-DF2": [11.3, 12.5, "at once"], "optB88-vdW": [8.1, 10.0, 11.2], "spread": [3.2, 2.5, null]}}}, "other_reactions": [{"equation": "HfCl₄ → HfCl₃* + Cl*", "doubts": ["Some of these results are doubtful; see the notes after them."], "r²SCAN+rVV10": {"reaction_energy_eV": -1.43}, "notes_on_the_results": {"doubts": ["No barrier was found.", "At 250 °C its product mostly falls back.", "That nothing hinders its way from the gas is the learned potential's finding alone."]}}]}, "SiO₂": {"note": "These take the layer as given, though r²SCAN+rVV10 doesn't show it to stay at 150 or 250 or 350 °C.", "not_searched": ["The layer leaves no site for exchange of its Cl with the face's O–H."], "whole_molecule": {"held_by": "no bond or hydrogen bond, going by distances", "shortest_distances_Å": {"its Cl to an inhibitor's H": 2.84}, "height_of_its_Hf_above_the_undisturbed_layer's_highest_heavy_atom_Å": 0.3, "bader_charge_of_the_bound_molecule_e": -0.01, "binding_energy_eV": {"r²SCAN+rVV10": -0.55, "rev-vdW-DF2": -0.46, "optB88-vdW": -0.71, "HSE06-D3(BJ)": -0.68, "ωB97M-V": -0.64, "spread": "0.25 eV (45%)"}, "vibrations": "estimated", "desorption": {"log10_prefactor_per_second_at_250_C": 16.5, "log10_rate_constant_per_second": {"r²SCAN+rVV10": [11.3, 12.3, 12.9], "rev-vdW-DF2": [12.3, "at once", "at once"], "optB88-vdW": [9.3, 10.7, 11.6], "HSE06-D3(BJ)": [9.7, 11.0, 11.8], "ωB97M-V": [10.2, 11.4, 12.2], "spread": [3.0, null, null]}}}, "fastest_reaction_by_r²SCAN+rVV10_at_250_C": {"equation": "[C₆H₅O]* + HfCl₄ → Cl* + [C₆H₅O]HfCl₃, where the inhibitor's group is in square brackets", "sort": "an attack at the O that anchors the inhibitor, with a ligand going to the face's Si", "lengths_at_its_top_Å": {"Hf–Cl, parting": 2.5, "O–Si, parting": 1.8, "Hf–O, forming": 2.32, "Cl–Si, forming": 2.47}, "reaction_energy_with_the_by_product_in_the_gas_eV": {"r²SCAN+rVV10": 0.73, "rev-vdW-DF2": 0.65, "optB88-vdW": 0.82, "HSE06-D3(BJ)": 0.72, "ωB97M-V": 0.79, "spread": "0.17 eV (23%)"}, "desorption_barrier_of_the_by_product_eV": {"r²SCAN+rVV10": 0.58, "rev-vdW-DF2": 0.49, "optB88-vdW": 0.85, "HSE06-D3(BJ)": 0.73, "ωB97M-V": 0.73, "spread": "0.36 eV (62%)"}, "vibrations": "estimated", "log10_prefactor_per_second_at_250_C": 11.6}}}, "precursor_on_a_layer_with_one_molecule_missing": {"W(110)": {"cell": "1.48 nm², with 120 atoms in the slab and its layer, 2×2 k-points and a cutoff of 540 eV", "not_searched": ["No further reaction was searched, since in the learned potential the precursor reacts freely with the face itself."], "whole_molecule": {"held_by": "bonding of its Hf to the face's W and bonding of its Cl to the face's W", "shortest_distances_Å": {"its Hf to the face's W": 2.89}, "height_of_its_Hf_above_the_undisturbed_layer's_highest_heavy_atom_Å": 0.2, "bader_charge_of_the_bound_molecule_e": -0.64, "binding_energy_eV": {"r²SCAN+rVV10": -2.73, "rev-vdW-DF2": -2.3, "optB88-vdW": -2.27, "spread": "0.46 eV (17%)"}, "vibrations": "estimated", "desorption": {"log10_prefactor_per_second_at_250_C": 18.3, "log10_rate_constant_per_second": {"r²SCAN+rVV10": [-13.4, -7.4, -3.3], "rev-vdW-DF2": [-8.4, -3.3, 0.2], "optB88-vdW": [-8.0, -2.9, 0.5], "spread": [5.4, 4.5, 3.8]}}}, "fastest_reaction_by_r²SCAN+rVV10_at_250_C": {"equation": "HfCl₄ → HfCl₃* + Cl*", "doubts": ["Some of these results are doubtful; see the notes after them."], "sort": "scission of its Hf–Cl bond", "lengths_at_its_top_Å": {"Hf–Cl, parting": 3.48}, "reaction_energy_eV": {"r²SCAN+rVV10": -2.27, "rev-vdW-DF2": -1.83, "optB88-vdW": -1.7, "spread": "0.57 eV (25%)"}, "vibrations": "from the clean face and estimated", "log10_prefactor_per_second_at_250_C": 13.1, "notes_on_the_results": {"doubts": ["By r²SCAN+rVV10 at 250 °C its product mostly falls back, so its rate rests on the assumed further step, and would be higher if that is quicker, as when its parts move apart on the metal or one of them desorbs."]}}}, "SiO₂": {"note": "These take the layer as given, though r²SCAN+rVV10 doesn't show it to stay at 150 or 250 or 350 °C.", "whole_molecule": {"held_by": "no bond or hydrogen bond, going by distances", "shortest_distances_Å": {"its Hf to an inhibitor's C": 3.69}, "height_of_its_Hf_above_the_undisturbed_layer's_highest_heavy_atom_Å": -0.1, "bader_charge_of_the_bound_molecule_e": -0.03, "binding_energy_eV": {"r²SCAN+rVV10": -0.63, "rev-vdW-DF2": -0.53, "optB88-vdW": -0.75, "HSE06-D3(BJ)": -0.72, "ωB97M-V": -0.7, "spread": "0.22 eV (35%)"}, "vibrations": "estimated", "desorption": {"log10_prefactor_per_second_at_250_C": 16.5, "log10_rate_constant_per_second": {"r²SCAN+rVV10": [10.3, 11.5, 12.3], "rev-vdW-DF2": [11.5, 12.5, "at once"], "optB88-vdW": [8.8, 10.3, 11.3], "HSE06-D3(BJ)": [9.2, 10.6, 11.6], "ωB97M-V": [9.5, 10.9, 11.8], "spread": [2.7, 2.2, null]}}}, "fastest_reaction_by_r²SCAN+rVV10_at_250_C": {"equation": "O–H* + HfCl₄ → O–HfCl₃* + HCl", "sort": "exchange of its Cl with the face's O–H", "lengths_at_its_top_Å": {"O–H, parting": 1.45, "H–Cl, forming": 1.45, "Hf–O, forming": 2.09}, "reaction_energy_with_the_by_product_in_the_gas_eV": {"r²SCAN+rVV10": 0.16, "rev-vdW-DF2": 0.31, "optB88-vdW": 0.06, "HSE06-D3(BJ)": 0.14, "ωB97M-V": -0.1, "spread": "0.41 eV (256%)"}, "desorption_barrier_of_the_by_product_eV": "The products lie under 0.1 eV higher apart than where the path ended, which may be a strained state.", "vibrations": "calculated and from the clean face and estimated", "log10_prefactor_per_second_at_250_C": 11.4}, "other_reactions": [{"equation": "[C₆H₅O]* + HfCl₄ → Cl* + [C₆H₅O]HfCl₃, where the inhibitor's group is in square brackets", "doubts": ["Some of these results are doubtful; see the notes after them."], "r²SCAN+rVV10": {"reaction_energy_with_the_by_product_in_the_gas_eV": 0.64}, "notes_on_the_results": {"doubts": ["Its saddle is so flat that the precursor's and the reacting atoms' vibrations show no unstable mode, so it may be only a shoulder."]}}]}}, "comparison": {"about": "These are calculated steps on ideal slabs, and no forecast of whether or where a film grows, even where the methods agree. A rule that we built on such steps called 22 of 50 published cases of selective deposition rightly (44%), where always saying “no selectivity” gets 25. What follows comes from the same states as the rates above. The precursor's uptake is how often an empty site gains it for at least a second. Where the bound molecule stays that long, every collision is assumed to count, less any that a calculated saddle before that state turns back. Otherwise it's the collisions times the chance of its likeliest reaction that leaves its central atom there. It has a range where a product can fall back or carry that atom off, or where the whole molecule, if it ignored its neighbours, would fill most sites but leaves within a second, as the further step that uses that state up takes a second or no time. Where r²SCAN+rVV10 has a by-product leave within that second, its calculated exit is the further step, and gives no range. By our own criterion the inhibitor stays where a lone molecule takes the layer's form within 100 s at 100 Pa, and then can't return to the gas within a second. A form that loses an H to a metal, or an acidic one to a bare metallic nitride's N or a metal's adsorbed O (whose hop to the metal is assumed), stays instead unless it's over 0.2 eV uphill in free energy, with that H adsorbed or gone as H₂ at 0.1 Pa, and always where we lack the H's energy. The layer is then taken to be complete, unless heat removes one of its molecules, or takes one over the top of a scission on a metal (other than a β hydrogen's), within a second, which may only thin it, and the precursor then has no rate. Nor has it where a form that wouldn't last crosses such a top, or loses one of two fragments other than H, sooner than it returns to the gas. Otherwise, where no form stays the surface is taken to be clean, though a few molecules may still break there, and where only another form does, whose layer wasn't calculated, the precursor has no rate. A layer is full by our own cut-off on what a further molecule gains, and a missing molecule's site is as it was before the inhibitor came. Further bonds, cross-links and reactions of a molecule's leftover ligands are left out, and only a few sorts of loss were searched. A form that has given off a by-product is assumed not to return, though on a hydroxylated oxide it might, by taking a neighbouring OH's proton.", "the_inhibitor's_fate": {"W(110)": {"note": "These leave out its decomposition, which has no calculated rate.", "r²SCAN+rVV10": ["stays unless it decomposes", "stays unless it decomposes", "stays unless it decomposes"], "rev-vdW-DF2": ["stays unless it decomposes", "stays unless it decomposes", "stays unless it decomposes"], "optB88-vdW": ["stays unless it decomposes", "stays unless it decomposes", "stays unless it decomposes"]}, "SiO₂": {"note": "These leave out its decomposition, which has no calculated rate.", "r²SCAN+rVV10": ["reacts too slowly to stay", "reacts too slowly to stay", "reacts too slowly to stay"], "rev-vdW-DF2": ["reacts too slowly to stay", "reacts too slowly to stay", "reacts too slowly to stay"], "optB88-vdW": ["reacts too slowly to stay", "stays", "stays"], "HSE06-D3(BJ)": ["reacts too slowly to stay", "reacts too slowly to stay", "reacts too slowly to stay"], "ωB97M-V": ["reacts too slowly to stay", "reacts too slowly to stay", "reacts too slowly to stay"]}}, "log10_of_the_precursor's_uptake_on_W(110)_over_that_on_SiO₂": {"without the inhibitor": {"r²SCAN+rVV10": [0.0, 0.0, 0.0], "rev-vdW-DF2": [0.1, 0.4, 1.0], "optB88-vdW": [0.0, 0.0, 0.1], "spread": [0.1, 0.4, 1.0]}}, "at_250_C": {"the inhibitor": "By r²SCAN+rVV10, on W(110) the inhibitor stays unless it decomposes, and on SiO₂ it reacts too slowly to stay. On W(110) one more molecule would still lower the free energy, by about 0.5 eV, so a real layer may be denser, and may block better. On W(110) no rate is given for the layer's loss by heat or H₂O. On SiO₂ the inhibitor would react in about 10^3.1 s, so a longer dose or a slightly lower barrier would leave some of it. By optB88-vdW, on SiO₂ it stays.", "without the inhibitor": "By r²SCAN+rVV10, on W(110) the precursor binds by 3.1 eV and stays, and is assumed to be taken up at every collision, which is an upper limit, as any barrier on its way in is left out. On SiO₂ the precursor is taken up by reacting (O–H* + HfCl₄ → O–HfCl₃* + HCl), at about 10^4 s⁻¹. Its calculated uptake is within tenfold on the two by all 3 methods. It's over 1 s⁻¹ on both by all 3 methods."}}}